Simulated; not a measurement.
{"formula": "C13H10CdFNO5", "space_group": "P-1", "property": "relaxed structure and formation energy", "method": {"name": "r²SCAN+rVV10", "program": "dft", "known_error": "On molecular and organic crystals with hydrogen in our tests, none with a Hubbard U, it put 14 formation energies 0.1 eV per atom below their measured enthalpies, and made volumes 5% too small, on average. Its competing phases and elements may have used any of our builds. Put on one zero, their energies agreed within 0.13 meV per atom in nine of ten, but about one magnetic run in fifty ended in another state."}, "notes": ["The hull is built from a list of measured and predicted phases of these elements, in the same method. Most of those were relaxed by a learned potential and then loosely by DFT, which in a few left the potential's cell as it was.", "The formation energy leaves out zero-point energy, which matters with so much hydrogen.", "An organic compound can lie far above the hull and still keep, since its bonds change only over high barriers.", "The groups are judged by their atoms' distances, and leave out bonds to metals.", "A label such as H1 counts that element's sites, in the structure's order.", "The formation energy is relative to N₂ molecules, H₂ molecules, hcp Cd, graphite, O₂ molecules and F₂ molecules.", "Our list of phases has no other structure of this formula, so none was compared.", "The gap in r²SCAN+rVV10 is typically 20 to 30% too narrow, by our tests."], "structure": {"cell": {"a": 7.844, "b": 8.059, "c": 10.848, "alpha": 84.07, "beta": 72.27, "gamma": 75.67}, "sites": [["N", "2i", 0.1229, 0.1082, 0.123], ["H", "2i", 0.036, 0.7614, 0.3088], ["H", "2i", 0.0524, 0.7191, 0.9623], ["H", "2i", 0.0598, 0.6067, 0.6696], ["H", "2i", 0.0748, 0.5122, 0.1356], ["H", "2i", 0.102, 0.8285, 0.4942], ["H", "2i", 0.2652, 0.1329, 0.7415], ["H", "2i", 0.2612, 0.5701, 0.0816], ["H", "2i", 0.282, 0.922, 0.2132], ["H", "2i", 0.4041, 0.9112, 0.4075], ["H", "2i", 0.3845, 0.4464, 0.3238], ["Cd", "2i", 0.3535, 0.2352, 0.0087], ["C", "2i", 0.0104, 0.8767, 0.2502], ["C", "2i", 0.0384, 0.8344, 0.9019], ["C", "2i", 0.1476, 0.9656, 0.1977], ["C", "2i", 0.156, 0.0653, 0.7777], ["C", "2i", 0.1806, 0.9189, 0.856], ["C", "2i", 0.1905, 0.6432, 0.632], ["C", "2i", 0.2146, 0.7674, 0.5334], ["C", "2i", 0.3135, 0.437, 0.7928], ["C", "2i", 0.3351, 0.5657, 0.6833], ["C", "2i", 0.3487, 0.8598, 0.8991], ["C", "2i", 0.382, 0.8153, 0.4848], ["C", "2i", 0.4775, 0.2646, 0.4623], ["C", "2i", 0.5036, 0.6121, 0.6358], ["O", "2i", 0.1557, 0.4208, 0.8606], ["O", "2i", 0.2062, 0.4786, 0.1309], ["O", "2i", 0.3763, 0.7168, 0.9572], ["O", "2i", 0.4571, 0.9602, 0.8795], ["O", "2i", 0.4595, 0.3491, 0.8154], ["F", "2i", 0.3129, 0.2212, 0.5094]], "relaxed_in": "r²SCAN+rVV10", "before_relaxation": {"source": "a measured one from the Crystallography Open Database", "space_group": "P-1", "cell": {"a": 7.859, "b": 8.201, "c": 11.475, "alpha": 81.99, "beta": 72.14, "gamma": 75.63}, "sites": [["N", "2i", 0.1226, 0.111, 0.1179], ["H", "2i", 0.0294, 0.7931, 0.3046], ["H", "2i", 0.0566, 0.7437, 0.9597], ["H", "2i", 0.0747, 0.6015, 0.6779], ["H", "2i", 0.0888, 0.503, 0.1367], ["H", "2i", 0.1059, 0.8039, 0.5154], ["H", "2i", 0.248, 0.123, 0.7444], ["H", "2i", 0.2522, 0.558, 0.0807], ["H", "2i", 0.2569, 0.9386, 0.2142], ["H", "2i", 0.3829, 0.8809, 0.4247], ["H", "2i", 0.4018, 0.4299, 0.3306], ["Cd", "2i", 0.3549, 0.2369, 0.0066], ["C", "2i", 0.0101, 0.8857, 0.2498], ["C", "2i", 0.0386, 0.8396, 0.9073], ["C", "2i", 0.1455, 0.9745, 0.1959], ["C", "2i", 0.1555, 0.0639, 0.7787], ["C", "2i", 0.1799, 0.9238, 0.8594], ["C", "2i", 0.1854, 0.6349, 0.6439], ["C", "2i", 0.2053, 0.755, 0.5457], ["C", "2i", 0.3169, 0.4403, 0.7997], ["C", "2i", 0.333, 0.5652, 0.6908], ["C", "2i", 0.3483, 0.8695, 0.9027], ["C", "2i", 0.3691, 0.8031, 0.4923], ["C", "2i", 0.4916, 0.2653, 0.4596], ["C", "2i", 0.4981, 0.6152, 0.639], ["O", "2i", 0.1621, 0.4179, 0.8646], ["O", "2i", 0.2127, 0.4683, 0.1265], ["O", "2i", 0.3776, 0.728, 0.9583], ["O", "2i", 0.4522, 0.9714, 0.8853], ["O", "2i", 0.4628, 0.3628, 0.8244], ["F", "2i", 0.3328, 0.2194, 0.5099]]}}, "values": {"formation_energy_eV_per_atom": -0.456, "energy_above_hull_meV_per_atom": 209, "cohesive_energy_eV_per_atom": 5.13, "band_gap_eV": 3.49, "gap_is_direct": false, "least_direct_gap_eV": 3.51, "density_g_per_cm3": 2.06, "volume_Å3_per_atom": 10.2, "magnetic_order": "none", "covalent_groups_of_non_metals_per_formula_unit": {"C6H4NO2": 1, "C7H4FO2": 1, "H2O": 1}, "dimensions_of_bonding": 1, "is_polar": false, "nearest_neighbours_Å": {"H–O": 0.98, "H–C": 1.08, "C–O": 1.26, "N–C": 1.33, "C–F": 1.35, "C–C": 1.38, "Cd–O": 2.2}, "neighbours": {"N": "2 C at 1.33 and 1.34 Å (119° apart) and 1 Cd at 2.27 Å", "H1, H2, H3, H5, H6, H8, H9 and H10": "1 C at 1.08 Å", "H4": "1 O at 0.99 Å, facing 1 O at 1.74 Å (O–H···O 178°)", "H7": "1 O at 0.98 Å, facing 1 O at 1.87 Å (O–H···O 168°)", "Cd": "6 O at 2.20 to 2.66 Å and 1 N at 2.27 Å", "C1, C4, C6, C7, C11 and C13": "1 H at 1.08 Å and 2 C at 1.38 to 1.40 Å (C–C–C 118 to 121°)", "C2 and C3": "1 H at 1.08 Å, 1 N at 1.33 to 1.34 Å and 1 C at 1.39 Å (N–C–C 122°)", "C5 and C9": "3 C at 1.39 to 1.49 Å", "C8 and C10": "2 O at 1.26 to 1.27 Å (122° apart) and 1 C at 1.48 to 1.49 Å", "C12": "1 F at 1.35 Å and 2 C at 1.38 Å", "O1 and O3": "1 C at 1.26 Å and 1 Cd at 2.38 to 2.66 Å (C–O–Cd 81 to 91°)", "O2": "2 H at 0.98 and 0.99 Å (106° apart) and 1 Cd at 2.33 Å", "O4": "1 C at 1.27 Å and 2 Cd at 2.39 and 2.57 Å", "O5": "1 C at 1.27 Å and 1 Cd at 2.20 Å (C–O–Cd 102°)", "F": "1 C at 1.35 Å"}, "shortest_distances_of_other_pairs_Å": {"Cd–C": 2.72, "Cd–Cd": 3.91}, "lowest_mixture_of_other_formulas": [{"formula": "C", "share_of_atoms": 0.403}, {"formula": "H2O", "space_group": "R-3", "share_of_atoms": 0.242, "formation_energy_eV_per_atom": -1.067, "structure_is_from": "the Materials Project"}, {"formula": "NH4F", "space_group": "P-43m", "share_of_atoms": 0.194, "formation_energy_eV_per_atom": -0.962, "structure_is_from": "our own calculations"}, {"formula": "CdCO3", "space_group": "R-3c", "share_of_atoms": 0.081, "formation_energy_eV_per_atom": -1.547, "structure_is_from": "the Materials Project"}, {"formula": "Cd(OH)2", "space_group": "Cm", "share_of_atoms": 0.081, "formation_energy_eV_per_atom": -1.19, "structure_is_from": "the Materials Project"}], "energy_above_that_mixture_meV_per_atom": 209}, "measured": ["Measured at an unlisted temperature: a = 7.859 Å, b = 8.201 Å, c = 11.475 Å, α = 81.99°, β = 72.14° and γ = 75.63° (Inorganica Chimica Acta, 2020; COD 1564464). The relaxed volume is 7.0% smaller. In the measured cell, the relaxed fractional coordinates put every atom but H within 0.18 Å of its measured place, and every H within 0.34 Å. A measured place of H is often rough, above all where it was found with X-rays, which hardly see H and put it too near the atom that it is bonded to. One C atom's nearest F in the measured crystal lies at 1.33 Å, and in the relaxed one those two lie 1.35 Å apart. Either the calculation or the measurement may be at fault, since published coordinates are often much less sure than the cell."], "notes_on_the_results": {"notes": ["DFT reaches this structure both by itself and after a learned potential has taken the relaxation's first steps. No distortion of lower symmetry was looked for, except any that an order of spins or orbitals brings, so the crystal may be unstable against one.", "Its volume ends 7% smaller than in the measured structure from which it began. The calculation leaves out thermal and zero-point expansion.", "Through its 1 N and 6 O, Cd shares an edge with 1 Cd. That count leaves out C and F.", "The strongest bonds, judged by their lengths, form chains, and the shortest contact between those is H–O at 1.74 Å. Between atoms other than H it is O–O at 2.73 Å.", "The NH₄F in the mixture lies 11 meV per atom below a measured form, which is in space group P6_3mc (COD 2107259).", "No moments survive from a start with parallel spins.", "The band gap is indirect, from the zone-boundary point k = (0.5, 0, 0) to the zone-boundary point k = (0.5, 0.5, 0). The least direct gap lies at the zone-boundary point k = (0.5, 0, 0). Here k is in the reciprocal axes of the conventional cell."]}, "run_times": {"relaxation_and_ground_state": ["The learned potential PET-MAD, first guess at the structure, which DFT may not use (62 atoms): 50 s on 4 vCPUs (Intel Xeon).", "r²SCAN+rVV10 single point, 2 runs (62 atoms, 18 k-points, spin-polarised): 18 s each on 16 vCPUs (AMD EPYC).", "r²SCAN+rVV10 relaxation, 5 runs (62 atoms): from 9 s (12 k-points, 2 steps) to 37 s (75 k-points, 2 steps) on 16 vCPUs (AMD EPYC), summing to 2.1 min.", "r²SCAN+rVV10 single point with band energies, 3 runs (62 atoms, 18 k-points): from 15 s (bands at 15 k-points) to 31 s (bands at 96 k-points) on 16 vCPUs (AMD EPYC), summing to 76 s.", "Together these used 67 vCPU-minutes."]}}